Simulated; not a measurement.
{"title": "A matched pair for the selective deposition of TiN: TiI₄, with no inhibitor, on Cu(111) and on SiO₂", "precursor": "TiI₄ [titanium tetraiodide]", "series": ["Selective deposition: TiI₄ [titanium tetraiodide], with no inhibitor, on two surfaces. The first is each member in turn, and the second is amorphous SiO₂ with 4.1 OH per nm²", "Selective deposition: each precursor, with no inhibitor, on two surfaces. The first is bare Cu(111), and the second is amorphous SiO₂ with 4.1 OH per nm²"], "method": "Plane-wave PAW DFT, on periodic slabs. Learned potentials quenched any glass and proposed the poses and paths, and r²SCAN+rVV10 refined the lowest, so it gives the structures, bond lengths and charges. The other functionals' energies are single points on those structures, with hybrids only where the slab has a gap. A lower pose or path may exist, and only a few sorts of first reaction were searched.", "known_errors": "Such calculations failed our test of whether they predict a measured selectivity. A kinetic rule, which we fixed beforehand, turned their energies into a call of growth on one surface, on the other, or with no selectivity. It was right for 22 of 50 published cases (44%), where always saying “no selectivity” is right for 25. Of the 25 selective cases it got 6 and had 3 backwards, and it called 9 of the other 25 selective. Where all the functionals agreed it was right for 19 of 38. On 24 further cases it got 11, as does that same guess. This tests the slabs, the energies and that rule together, and says nothing of any one energy's accuracy. The simpler comparisons of rates that are given here weren't tested themselves, and neither they nor the methods' agreement should be read as a forecast of whether or where a film grows. Each surface is one small, ideal patch, which is taken to stay as it is. A rate is that of the most reactive site that was found, however scarce, so a face with few such sites can seem as reactive as one with many. Steps, grain boundaries, dirt, later reactions, the precursor's decomposition in the gas and the growth of nuclei are left out, so a ratio of first steps' rates isn't a film's selectivity. This method's transition states missed our check against measurements: r²SCAN+rVV10 put 18 of 19, mostly of small molecules on silicon and metals, lower against the gas than experiments do, and was off by 0.38 eV on average (76% of their mean size, or 3.7 decades in a rate at 250 °C), and rev-vdW-DF2 by 0.30 eV (59%). A second check judged r²SCAN+rVV10's mean errors by pass marks that we fixed beforehand. Its measurements are mostly of small molecules, and its desorptions mostly of weakly bound ones, near 200 K. The 55 free-energy barriers to desorption from metals were 22% off, mostly too high, which passes, but is no better than guessing one value for all (rev-vdW-DF2 was 30% off, mostly too low, and misses). Without Au and Ag r²SCAN+rVV10's error is 32%, which would miss. The 31 on bare oxides and graphite were 18% off, which passes (rev-vdW-DF2 was 29% off, and misses). The 20 prefactors of desorption were 1.5 decades off, mostly too high, which only just passes, but is no better than guessing one value for all. The 16 free-energy barriers to a first reaction on metals were 26% off, mostly too low, which misses (rev-vdW-DF2 was 26% off, mostly too low, and misses). The 14 free-energy barriers to a layer's decomposition on metals were 51% off, mostly too high, which misses, and is no better than guessing one value for all (rev-vdW-DF2 was 50% off, and misses). The worst was four times too high, in a perfect layer that left its fragments no free site, and 3 more layers gave no value. The 10 chances that a precursor reacts at a collision were 4.2 decades off, too high in 8, which misses, and is no better than guessing one value for all (rev-vdW-DF2 was 4.0 decades off, too high in 8, and misses). About half of those references are our estimates from the dose that saturates a face, whereas the calculation is for its best site. The 12 chances that H₂ or CH₄ reacts at a collision with a metal were 1.6 decades off, too high in 12, which passes (rev-vdW-DF2 was 1.0 decades off, too high in 10, and passes). The 43 full layers' densities were 27% off, which misses. On metals the outcome was right for 42 of 43 molecules that react on heating, and 18 of 27 that leave whole, which misses. Another 5 of its slowest cases hadn't ended. No rate was checked for a precursor of Mo, Ru or Hf, on a native oxide, or for any precursor on a layer. The SiO₂ slab isn't in its lowest form. The values here count from the slab as it was prepared, unless they say otherwise.", "definitions": "Energies are electronic ones, in eV, with no zero-point term. A binding energy, a top and a reaction energy count from the surface and the molecule apart, and are negative where they lie lower. A reaction's top is its highest saddle, or what stands in for one, and its products may lie higher still. Its barrier is that top above the whole molecule's bound state, as it's given. No barrier was searched between that state and the gas or a path's start, so the desorption barrier is taken as the binding's size. A reaction's values are those of the site where its path was followed, and its product may lie lower at another. A table of the fastest reaction's rates takes each method's own fastest at each temperature. A star marks what is bound to the surface, and ·H a molecule or ligand that has taken up a hydrogen.", "rates": {"about": "Rates are by transition-state theory, from each named method's energies on r²SCAN+rVV10's structures, with a value for each temperature. The spread is the range of the methods' logarithms. rev-vdW-DF2 and optB88-vdW are close kin, so their agreement shows little. Gases are ideal, with their translation, rigid rotation, symmetry number and spin. Calculated vibrations are r²SCAN+rVV10's harmonic ones, of the whole molecule and of the surface's light atoms that it engages. A small imaginary one counts as real, and any under 50 cm⁻¹ is raised to that. Every site is taken to cover 0.2 nm², to match the calculated one, to ignore its neighbours and to trap each molecule that strikes it while it's empty. Desorption follows from that by detailed balance. “At once” marks a constant over kT/h, about 10¹³ s⁻¹, where this theory fails and no spread is given. A reaction's rate is how fast an unreacted site is converted for good, if that were its only reaction. A product can fall back until its by-product leaves, or until a further step uses it up, which is assumed to take a second. Only the time that a site spends unreacted is counted, so a rate can exceed that step's. The rate includes the wait for a molecule, so it can't exceed the collisions, and methods that all reach that limit may still differ on the barrier. Tunnelling, other conformers and a weakly bound molecule's free gliding are left out, so the spread isn't the whole error. These are single steps on an ideal face, and not rates of growth.", "celsius": [250, 400, 550], "pressures_Pa": {"precursor": 10}}, "surfaces": {"Cu(111)": {"is": "bare Cu(111)", "work_function_eV": {"r²SCAN+rVV10": 4.93}}, "SiO₂": {"is": "amorphous SiO₂ with 4.1 OH per nm²", "note": "This is one patch of 1.5 nm² of one glass, whose sites differ from each other and from other patches'. It has strained small rings, and hollows about 5 Å deep.", "slab's_band_edges_from_the_vacuum_eV": {"r²SCAN+rVV10": {"highest_filled": -8.15, "lowest_empty": -1.93}, "HSE06-D3(BJ)": {"highest_filled": -9.09, "lowest_empty": -1.75}}}}, "precursor_on_the_clean_surfaces": {"Cu(111)": {"cell": "0.88 nm², 64 atoms before the gas, 4×4 k-points and 510 eV", "whole_molecule": {"held_by": "3 bonds between its Ti and the face's Cu and 9 bonds between its I and the face's Cu", "shortest_distances_Å": {"its Ti to the face's Cu": 2.45, "its I to the face's Cu": 2.67}, "its_most_stretched_bond": "Ti–I, by 16%", "bader_charge_of_the_bound_molecule_e": -0.41, "binding_energy_eV": {"r²SCAN+rVV10": -3.23, "rev-vdW-DF2": -2.26, "optB88-vdW": -2.21, "spread": "1.02 eV (32%)"}, "vibrations": "calculated", "desorption": {"log10_prefactor_per_second_at_400_C": 16.7, "log10_rate_constant_per_second": {"r²SCAN+rVV10": [-13.2, -6.5, -2.3], "rev-vdW-DF2": [-3.8, 0.8, 3.6], "optB88-vdW": [-3.3, 1.2, 4.0], "spread": [9.9, 7.7, 6.3]}}}, "fastest_reaction_by_r²SCAN+rVV10_at_400_C": {"equation": "TiI₄ → TiI₃* + I*", "doubts": ["Some of these results are doubtful; see the notes after them."], "sort": "scission of its Ti–I bond", "lengths_at_its_top_Å": {"Ti–I, parting": 3.94}, "bader_charge_of_the_gas's_atoms_at_its_end_e": -0.23, "barrier_eV": {"r²SCAN+rVV10": 0.19, "rev-vdW-DF2": 0.18, "optB88-vdW": 0.16, "spread": "0.03 eV (16%)"}, "top_eV": {"r²SCAN+rVV10": -3.04, "rev-vdW-DF2": -2.08, "optB88-vdW": -2.04, "spread": "1.00 eV (33%)"}, "reaction_energy_eV": {"r²SCAN+rVV10": -3.08, "rev-vdW-DF2": -2.32, "optB88-vdW": -2.29, "spread": "0.79 eV (26%)"}, "vibrations": "calculated", "log10_prefactor_per_second_at_400_C": 12.4, "notes_on_the_results": {"doubts": ["By r²SCAN+rVV10 at 400 °C its product mostly falls back, so its rate rests on the assumed further step, and would be higher if that is quicker, as when its parts move apart on the metal or one of them desorbs."]}}, "log10_rate_of_the_fastest_reaction_per_site_per_second": {"r²SCAN+rVV10": [-1.3, -1.0, -0.8], "rev-vdW-DF2": [0.7, 0.6, 0.3], "optB88-vdW": [1.0, 0.8, 0.3], "spread": [2.3, 1.8, 1.1]}}, "SiO₂": {"cell": "1.45 nm², 101 atoms before the gas, 1×1 k-points and 540 eV", "whole_molecule": {"held_by": "2 bonds between its Ti and the face's O and 1 hydrogen bond between its I and the face's H", "shortest_distances_Å": {"its Ti to the face's O": 2.2, "its I to the face's H": 2.68}, "its_most_stretched_bond": "Ti–I, by 7%", "bader_charge_of_the_bound_molecule_e": -0.02, "binding_energy_eV": {"r²SCAN+rVV10": -0.78, "rev-vdW-DF2": -0.57, "optB88-vdW": -0.82, "HSE06-D3(BJ)": -1.07, "ωB97M-V": -0.9, "spread": "0.50 eV (64%)"}, "vibrations": "calculated", "desorption": {"log10_prefactor_per_second_at_400_C": 18.0, "log10_rate_constant_per_second": {"r²SCAN+rVV10": [11.6, 13.0, "at once"], "rev-vdW-DF2": ["at once", "at once", "at once"], "optB88-vdW": [11.1, 12.7, "at once"], "HSE06-D3(BJ)": [8.8, 10.9, 12.1], "ωB97M-V": [10.4, 12.1, 13.2]}}}, "fastest_reaction_by_r²SCAN+rVV10_at_400_C": {"equation": "O–H* + TiI₄ → O–TiI₃* + HI", "sort": "exchange of its I with the face's O–H", "lengths_at_its_top_Å": {"O–H, parting": 1.11, "H–I, forming": 2.01, "Ti–O, forming": 1.94}, "barrier_eV": {"r²SCAN+rVV10": 0.43, "rev-vdW-DF2": 0.28, "optB88-vdW": 0.31, "HSE06-D3(BJ)": 0.44, "ωB97M-V": 0.6, "spread": "0.32 eV (74%)"}, "top_eV": {"r²SCAN+rVV10": -0.35, "rev-vdW-DF2": -0.28, "optB88-vdW": -0.51, "HSE06-D3(BJ)": -0.63, "ωB97M-V": -0.3, "spread": "0.35 eV (100%)"}, "reaction_energy_with_the_by_product_in_the_gas_eV": {"r²SCAN+rVV10": -0.48, "rev-vdW-DF2": -0.46, "optB88-vdW": -0.64, "HSE06-D3(BJ)": -0.74, "ωB97M-V": -0.68, "spread": "0.28 eV (58%)"}, "desorption_barrier_of_the_by_product_eV": {"r²SCAN+rVV10": 0.24, "rev-vdW-DF2": 0.22, "optB88-vdW": 0.32, "HSE06-D3(BJ)": 0.34, "ωB97M-V": 0.26, "spread": "0.12 eV (50%)"}, "vibrations": "calculated", "log10_prefactor_per_second_at_400_C": 12.3, "notes_on_the_results": {"doubts": ["A path with a saddle 0.10 eV lower was passed over, for its poorer product or its other stages."]}}, "log10_rate_of_the_fastest_reaction_per_site_per_second": {"r²SCAN+rVV10": [1.4, 0.6, 0.2], "rev-vdW-DF2": [0.8, 0.1, -0.2], "optB88-vdW": [2.9, 1.8, 1.2], "HSE06-D3(BJ)": [3.8, 2.7, 1.9], "ωB97M-V": [0.9, 0.2, -0.1], "spread": [3.0, 2.6, 2.1]}}}, "comparison": {"about": "These are calculated steps on ideal slabs, and no forecast of whether or where a film grows, even where the methods agree. A rule that we built on such steps called 22 of 50 published cases of selective deposition rightly (44%), where always saying “no selectivity” gets 25. What follows comes from the same states as the rates above. The precursor's uptake is how often an empty site gains it for at least a second. Where the bound molecule stays that long, every collision is assumed to count, less any that a calculated saddle before that state turns back. Otherwise it's the collisions times the chance of its likeliest reaction that leaves its central atom there. It has a range where a product can fall back or carry that atom off, or where the whole molecule, if it ignored its neighbours, would fill most sites but leaves within a second, as the further step that uses that state up takes a second or no time. Where r²SCAN+rVV10 has a by-product leave within that second, its calculated exit is the further step, and gives no range.", "log10_of_the_precursor's_uptake_on_Cu(111)_over_that_on_SiO₂": {"r²SCAN+rVV10": [2.6, 3.3, 3.7], "rev-vdW-DF2": [3.2, 3.4, "1.0 to 4.1"], "optB88-vdW": [1.1, 1.6, "-0.6 to 2.7"], "spread": [2.1, 1.8, 4.3]}, "at_400_C": "By r²SCAN+rVV10, on Cu(111) the precursor binds by 3.2 eV and stays, and is assumed to be taken up at every collision, which is an upper limit, as any barrier on its way in is left out. On SiO₂ the precursor is taken up by reacting (O–H* + TiI₄ → O–TiI₃* + HI), at about 10^1 s⁻¹. On SiO₂ that reaction may have an easier way than the one that is given, so the rate may be too low. Its calculated uptake is at least tenfold faster on Cu(111) by all 3 methods. It's over 1 s⁻¹ on both by all 3 methods."}, "run_times": {"about": "Measured hours of all the calculations that this pair draws on, most of which other records share. A card is a GPU.", "programs": ["dft", "dft", "PET-MAD-S 1.6.0", "simple-dftd3 1.7"], "r²SCAN+rVV10": {"core_hours": 856.17}, "rev-vdW-DF2": {"core_hours": 14.92}, "optB88-vdW": {"core_hours": 14.15}, "HSE06-D3(BJ)": {"core_hours": 16.3}, "ωB97M-V": {"core_hours": 14.75, "card_hours": 0.01}, "searches, and other runs": {"core_hours": 49.03, "card_hours": 0.04}}}